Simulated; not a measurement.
{"reaction": "[La(NMe2)3]2 → 2 La(NMe2)3", "what": "Splitting the dimer of tris(dimethylamido)lanthanum, in the gas", "ligands": {"NMe2": "dimethylamido"}, "about": "Each species is calculated as one uncharged molecule in vacuum, in its lowest form found, whatever its form in a real solid, liquid or vapour. Molecules are chosen to fill series, and some have never been made.", "series": ["Splitting the dimer of M(NMe2)3, in the gas", "Splitting the dimer of LaZ3, in the gas"], "method": {"program": "The DFT code, in Gaussian basis sets, with all electrons and scalar relativity (X2C).", "structures": "Shapes, conformers and spins were searched with the learned potential OrbMol-v2. The lowest few of each spin were then relaxed in PBE0-D3(BJ), which also gave the harmonic vibrations. That used x2c-TZVPPall on C and H, and the energies' basis on other atoms.", "energies": "Single points on those structures, each with a search for lower electronic states, in x2c-TZVPPall (quadruple zeta from K on) with added diffuse functions, and with no counterpoise correction. Open shells are unrestricted, and so is a singlet where that lowers it. Each species has the spin that is lowest in ωB97M-V, which is the main method. ωB97M(2) is a double hybrid.", "thermal_terms": "An ideal gas at 1 bar, of rigid rotors with PBE0-D3(BJ)'s unscaled harmonic vibrations. The entropy of modes under about 100 cm⁻¹ is damped by Grimme's formula. Only one conformer counts, so entropies and free energies of floppy molecules are rough. All the methods share these terms, and the spin–orbit shift.", "charges_and_bond_orders": "Intrinsic charges and spin populations come from the DFT code's own form of intrinsic atomic orbitals, and bond orders are Wiberg–Mayer indices in similar orbitals.", "spin_orbit_coupling": "Its shift is that of self-consistent two-component PBE0, in a triple-zeta basis with spin–orbit core potentials on heavy atoms. A light degenerate radical has its first-order lowering instead, and a free F, Cl or Br atom has its hydride's shift plus that lowering (an atom's from the DFT code's built-in PBE atom)."}, "check_against_measurements": "This reaction counts as unchecked, as the check had too few cases like it. On 20 measured enthalpies of splitting dimers (halides of Li, Na, K, Al, Ga, In, Sn and Fe, and Al2Me6), ωB97M-V is off by a mean of 5 kJ/mol (3.1%), and passes the marks that were set beforehand.", "check_of_the_search": "Of 139 random reactions that were searched again, with 2.5 times the effort and other random starts, 0 of 263 species and 2 of 32 saddles came out over 4 kJ/mol lower. The largest fall in a barrier was 41 kJ/mol (13%). The reaction enthalpies moved by a mean of 0.1 kJ/mol (0.04%). That leaves out 1 whose repeat hadn't ended.", "products_less_reactants": {"enthalpy_at_298_K_kJ_per_mol": {"ωB97M-V": 206.6, "PBE0-D3(BJ)": 197.2, "r²SCAN-D4": 195.0, "ωB97M(2)": 208.7}, "agreement": "The 4 values agree on its sign. They span 14 kJ/mol, or 7% of ωB97M-V's.", "its_parts_kJ_per_mol": {"ωB97M-V electronic energy": 209.4, "spin–orbit shift": -0.1, "PBE0-D3(BJ) zero-point energy": -0.9, "heating to 298 K": -1.7}, "PBE0-D3(BJ)_entropy_at_298_K_J_per_mol_K": 195, "ωB97M-V_Gibbs_energy_at_1_bar_kJ_per_mol": {"298 K": 149, "500 K": 107, "700 K": 66}, "D3(BJ)_dispersion's_part_of_PBE0's_value_kJ_per_mol": 48.6}, "ceilings_on_the_rate": {"method": "A rough ceiling, as no path was searched: the equilibrium constant, times the rate at which the two products would rejoin if every collision of hard spheres 5 Å across did so, and at most kT/h. A barrier to rejoining, a change of spin or the need to line up makes the real rate lower, perhaps by powers of ten. It's the forward rate alone, in the high-pressure limit, so a small molecule at a reactor's pressure can be far slower, and a surface far faster. The rates aren't checked against measurements, and an error of 10 kJ/mol changes one 8-fold at 300 °C. The methods share their entropies, whose error can be tenfold too, and isn't in the spread.", "200 °C": {"log10_of_the_rate_per_s": {"ωB97M-V": -3.2, "PBE0-D3(BJ)": -2.1, "r²SCAN-D4": -1.9, "ωB97M(2)": -3.4}, "spread_across_methods_in_powers_of_ten": 1.5, "in_ωB97M-V": {"set_by": "the products' parting", "ΔH_kJ_per_mol": 204, "log10_of_the_prefactor_of_exp(−ΔH/RT)_per_s": 19.3}}, "300 °C": {"log10_of_the_rate_per_s": {"ωB97M-V": 0.8, "PBE0-D3(BJ)": 1.7, "r²SCAN-D4": 1.9, "ωB97M(2)": 0.6}, "spread_across_methods_in_powers_of_ten": 1.3, "in_ωB97M-V": {"set_by": "the products' parting", "ΔH_kJ_per_mol": 202, "log10_of_the_prefactor_of_exp(−ΔH/RT)_per_s": 19.2}}, "400 °C": {"log10_of_the_rate_per_s": {"ωB97M-V": 3.6, "PBE0-D3(BJ)": 4.3, "r²SCAN-D4": 4.5, "ωB97M(2)": 3.4}, "spread_across_methods_in_powers_of_ten": 1.1, "in_ωB97M-V": {"set_by": "the products' parting", "ΔH_kJ_per_mol": 200, "log10_of_the_prefactor_of_exp(−ΔH/RT)_per_s": 19.1}}}, "species": [{"species": "[La(NMe2)3]2", "name": "tris(dimethylamido)lanthanum dimer", "formula": "C12H36La2N6", "spin": "singlet", "starts_relaxed": {"by the learned potential": 88, "by DFT, until clearly higher": 4}, "in_PBE0-D3(BJ)": {"bonds_to_the_centre": [{"ligand": "NMe2", "count": 4, "distances_Å": {"La–N": 2.274}, "bond_order": 0.95, "relaxed_force_constant_N_per_m": 178, "ligand's_intrinsic_charge_e": -0.37}, {"ligand": "NMe2", "count": 2, "binds": "bridging", "distances_Å": {"La–N": [2.477, 2.565]}, "sum_of_those_bonds'_orders": 0.95, "ligand's_intrinsic_charge_e": -0.33}], "angles_degrees": {"N–La–N": [80, 105, 106, 117, 118, 120]}, "distance_between_the_centres_Å": 3.862, "bond_order_between_the_centres": 0.04, "centre's_charge_e": {"intrinsic": 1.07, "Bader": 2.01}, "dipole_moment_D": 0.04, "highest_filled_level_eV": -5.27, "orbital_gap_eV": 4.63, "zero_point_energy_kJ_per_mol": 1263.8, "entropy_at_298_K_J_per_mol_K": 882, "strongest_harmonic_infrared_bands_[cm⁻¹,km/mol]": [[967, 542], [2835, 391], [2927, 403], [2936, 987], [2953, 489]], "atoms_Å": "La 0.000 0.000 0.000; C 0.486 -2.486 -2.062; N 1.129 -1.641 -1.098; C 2.513 -1.979 -0.928; H 0.932 -2.409 -3.069; H 0.518 -3.553 -1.784; H -0.574 -2.222 -2.173; H 2.984 -1.328 -0.181; H 3.097 -1.871 -1.857; H 2.658 -3.016 -0.583; C -2.129 -2.540 0.944; N -1.824 -1.153 1.216; C -2.167 -0.821 2.579; H -1.708 -3.218 1.699; H -3.219 -2.767 0.927; H -1.731 -2.849 -0.027; H -1.795 0.171 2.849; H -1.750 -1.535 3.303; H -3.263 -0.814 2.780; C 2.439 1.237 1.974; N 1.067 1.271 1.555; C 0.315 2.261 2.269; H 2.549 1.004 3.046; H 2.996 0.472 1.422; H 2.960 2.195 1.807; H 0.302 2.087 3.359; H 0.693 3.287 2.117; H -0.735 2.269 1.943; La -3.860 -0.099 0.067; C -4.285 -2.378 -2.224; N -4.957 -1.352 -1.482; C -6.336 -1.233 -1.861; H -4.720 -3.380 -2.069; H -4.295 -2.196 -3.312; H -3.229 -2.451 -1.929; H -6.831 -0.439 -1.290; H -6.909 -2.159 -1.683; H -6.463 -0.985 -2.928; C -1.706 0.632 -2.522; N -2.036 1.026 -1.171; C -1.717 2.420 -0.961; H -2.127 1.315 -3.272; H -0.612 0.610 -2.731; H -2.086 -0.369 -2.745; H -2.107 2.774 -0.003; H -2.134 3.068 -1.744; H -0.624 2.636 -0.959; C -6.321 1.984 1.033; N -4.952 1.572 1.159; C -4.238 2.375 2.108; H -6.420 3.031 0.704; H -6.847 1.367 0.295; H -6.881 1.898 1.980; H -4.220 3.445 1.838; H -4.655 2.315 3.128; H -3.189 2.055 2.186"}}, {"species": "La(NMe2)3", "name": "tris(dimethylamido)lanthanum", "formula": "C6H18LaN3", "spin": "singlet", "starts_relaxed": {"by the learned potential": 32, "by DFT, until clearly higher": 1}, "in_PBE0-D3(BJ)": {"bonds_to_the_centre": [{"ligand": "NMe2", "count": 3, "distances_Å": {"La–N": 2.275}, "bond_order": 0.96, "relaxed_force_constant_N_per_m": 180, "ligand's_intrinsic_charge_e": -0.37}], "angles_degrees": {"N–La–N": [120]}, "centre's_charge_e": {"intrinsic": 1.1, "Bader": 1.99}, "dipole_moment_D": 0.38, "highest_filled_level_eV": -5.25, "orbital_gap_eV": 4.17, "zero_point_energy_kJ_per_mol": 631.4, "entropy_at_298_K_J_per_mol_K": 539, "strongest_harmonic_infrared_bands_[cm⁻¹,km/mol]": [[962, 436], [1216, 183], [2938, 1014], [2961, 390], [3026, 212]], "atoms_Å": "La 0.000 0.000 0.000; C -1.720 2.699 -0.006; N -1.721 1.378 0.560; C -2.862 1.179 1.409; H -1.675 3.493 0.757; H -2.613 2.901 -0.620; H -0.850 2.845 -0.663; H -2.856 0.175 1.847; H -3.817 1.290 0.869; H -2.893 1.894 2.247; C 1.070 -3.141 0.742; N 0.052 -2.129 0.800; C -1.113 -2.602 1.497; H 1.959 -2.774 0.220; H 0.734 -4.048 0.212; H 1.397 -3.467 1.743; H -0.902 -2.887 2.541; H -1.892 -1.828 1.533; H -1.569 -3.483 1.016; C 2.811 -0.111 -1.528; N 1.773 0.816 -1.170; C 2.072 2.139 -1.643; H 3.790 0.153 -1.096; H 2.574 -1.124 -1.174; H 2.958 -0.187 -2.618; H 3.017 2.529 -1.230; H 1.285 2.845 -1.360; H 2.169 2.184 -2.740"}}], "notes_on_the_results": {"remarks": ["The dimer is bridged by 2 NMe2."]}, "run_times": ["search over shapes, conformers and spins, with the learned potential OrbMol-v2, 2 runs (28 to 56 atoms): 214 to 2,233 s each on 4 vCPUs (AMD EPYC).", "PBE0-D3(BJ) relaxations and vibrations, in the DFT code (56 atoms): 2,079 s on 32 vCPUs (AMD EPYC).", "single points in four functionals, with PBE0's charges and bond orders, in the DFT code (56 atoms): 588 s on 32 vCPUs (AMD EPYC).", "PBE0-D3(BJ) relaxations and vibrations, in the DFT code (28 atoms): 346 s on 16 vCPUs (AMD EPYC).", "single points in four functionals, with PBE0's charges and bond orders, in the DFT code (28 atoms): 206 s on 16 vCPUs (AMD EPYC).", "PBE0 single points without and with spin–orbit coupling, in the DFT code (56 atoms): 25 s on 32 vCPUs (AMD EPYC).", "PBE0 single points without and with spin–orbit coupling, in the DFT code (28 atoms): 27 s on 8 vCPUs (AMD EPYC)."]}